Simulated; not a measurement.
{"film": "amorphous In–Ga oxide (In:Ga = 1:5)", "defect": "two H in an oxygen vacancy", "method": "Plane-wave PAW DFT in VASP 6.6.1, with the potentials In_d, Ga_d_GW, Zn, O and H, at 450 eV, in a periodic amorphous cell of about 72 metal atoms, made self-consistent at the one k-point (¼, ¼, ¼). Each run begins with a rough one in PBEsol, which in a charged cell gives a BRMIX warning, as it starts from neutral atoms. Every run is a single point at a structure that r²SCAN relaxed in our DFT code, in a cell that a learned potential had quenched. A defect's structure is a minimum from a search about one site. It needn't be the lowest there, nor its charge the stable one. The cell has one defect for about 100 O, and a uniform background cancels any charge. Its O are matched to the perfect film's by the least movement, which also names any vacant site, and a distance from the defect is from the nearest of that site and its H. r²SCAN and LAK are meta-GGAs, and HSE06 is a screened hybrid. A shift is a core electron's binding energy, as XPS sees it, less its element's mean in the perfect cell. An initial-state shift has no hole, and is that of the depth of r²SCAN's 1s level, for the metals too. A shift with the hole comes from the cost in total energy of taking an electron from one atom's O 1s, In 3d, Ga 2p or Zn 2p shell and out of the cell, while the valence electrons relax, without spin, and the atoms and the other core electrons are held. That cost less the 1s level's depth is set against its mean over eight O, or two atoms of that metal, drawn at random from the perfect cell, and the difference is added to the initial-state shift. A defect's cell is aligned with the perfect one on the levels of the half of the atoms that lie furthest from the defect. The atoms described are any hydroxyl's O, the nearest metal to any H on metal and, where electrons are trapped, the nearby metal or pair of metals whose spheres gain most s electrons in r²SCAN. Beside an H, those must also match the metals that hold the electrons in our DFT code. If that leaves no O or no metal, the most changed one is added, which is that within 4 Å whose 1s level the defect moves most, up or down. In, Ga and Zn count as bonded to O within 2.65, 2.35 and 2.5 Å, and to H within 2.45, 2.2 and 2.25, and H to O within 1.3.", "film's_making": "The film is modelled by 8 cubic, periodic and stoichiometric cells of 180 atoms, with no surface and no hydrogen of their own. A learned potential cooled each from a melt, at 10 K/ps from 1,900 to 700 K, at no pressure. r²SCAN relaxed the cells to zero pressure, though a cube keeps a shear stress of about 1 GPa, and aged them: it put a vacancy (neutral, and +2) or a proton at each O, or a hydride beside each metal atom, relaxed, undid that and relaxed again, and kept any form that was over 0.04 eV lower with no O–O or metal–metal bond. A wider search can still find lower ones. A sputtered or ALD film isn't made so, and its structure may differ.", "known_errors": "An initial-state shift can have the wrong sign beside a defect: in our first 450 or so defects, r²SCAN's hole added 0.4 to 1.0 eV at a hydroxyl, and took 0.3 to 1.0 eV from a metal with trapped electrons, 0.2 ± 0.1 from a hydride's metal and 0.1 ± 0.2 from an O beside a vacancy. Beside a charged defect that was alone, with no free carriers, the shifts would be roughly 0.2 eV higher for each positive charge and lower for each negative one, which can be 100% of them, and that isn't added. The few drawn atoms leave the zero of the shifts with a hole unsure by about 0.04 eV, or 8% of a shift of 0.5 eV. In five defects' cells, a cutoff of 600 eV or four k-points moved r²SCAN's shifts by at most 0.01 eV, or 2% of their mean size. Between gases, such shifts were within about 5% of those of PySCF with all electrons, though each metal had only two or three gases. No larger cell was tried, and no second code has repeated a film.", "lab_check": "Against hydroxyls' measured O 1s shifts in eight crystalline hydroxides and oxyhydroxides, r²SCAN's were 14% (0.16 eV) off on average, mostly too small, which passes our bar of 25%. LAK's and HSE06's were 12% off. In amorphous InGaZnO₄, ZnGa₂O₄ and ZnAl₂O₄, seven separations of O 1s from a metal's line, less the same in that metal's own oxide, were 92% (0.23 eV) off in r²SCAN, which misses that bar, though the sources themselves scatter by 0.1 to 0.3 eV. The shifts of metal–metal bonds in GaSe and InSe had the right sign and were 33% too small, but are too few for a test. No shift at a vacancy or a hydride was checked.", "series": "XPS shifts: pairs of H in oxygen vacancies in amorphous In–Ga oxide (In:Ga = 1:5)", "cell": {"name": "cell 4, site 140, from a later search", "atoms_with_no_defect": "In12 Ga60 O108", "side_Å": 13.06, "film's_density_g/cm³": 5.5}, "charge": "+2", "hydrogen_is": "one H on metal and a hydroxyl", "metals_about_the_vacant_site_in_the_perfect_film": "Ga3", "atoms_within_4_Å_of_the_defect_or_described_below,_by_their_numbers_in_this_cell,_xyz_in_Å": "the vacant site: -5.38 -4.59 -1.17; H 179: 0.00 0.00 0.00; H 180: -2.95 -1.48 -2.50; O 159: -1.99 -1.56 -2.75; O 158: -6.19 -3.67 -0.60; O 82: -4.47 -1.73 -1.81; Ga 66: 1.60 -0.65 -0.19; Ga 23: -0.85 -0.57 -1.44; Ga 60: -5.17 -4.42 0.70; O 108: -5.15 -6.17 0.00; Ga 30: 6.53 -6.44 -1.27; Ga 40: -3.35 -2.26 -0.44; Ga 19: -6.06 -2.58 -2.10; Ga 46: -2.13 -1.15 -4.69; O 139: 2.07 0.83 0.93; O 164: -2.29 -0.76 -0.19; O 117: 0.77 -1.50 -1.73; O 157: -3.28 0.65 -3.67; O 76: -5.58 -6.40 -2.81; Ga 59: -1.65 -3.55 -2.94; O 106: -4.22 -1.69 -4.65; Ga 34: -4.88 -0.23 -3.68; O 91: -0.61 1.09 -2.28; Ga 37: 0.84 2.01 1.58; O 127: -2.01 -3.48 -0.85; O 131: 1.42 -2.23 0.86; O 172: -3.38 -4.14 -3.23; O 92: 4.96 -5.43 -1.10; Ga 15: -2.38 -0.09 1.54; Ga 47: 4.97 -3.65 -0.45; O 81: -0.26 2.91 0.41; Ga 27: -3.81 -5.98 -3.31; O 86: -6.33 -3.29 -3.79; O 140: -1.25 -1.15 2.57; O 151: -4.04 -3.00 1.10; Ga 48: -0.37 2.75 -1.42; O 133: -1.64 -2.97 -4.91; Ga 29: 0.24 -2.17 2.29; Ga 42: -3.41 6.27 -0.04; O 155: -2.80 -6.42 -1.70; O 154: -0.20 1.36 2.95; O 137: -2.32 1.71 1.55; O 147: -6.29 -4.76 2.06; O 144: 5.15 -2.36 -1.78; O 74: 3.26 -0.34 -0.99; Ga 62: -4.63 -3.65 -4.66; O 101: -0.28 -0.53 -4.60; O 161: -2.72 -5.51 1.17; O 123: -6.19 0.25 -2.37; O 130: 1.27 3.22 -1.94; O 99: -4.69 -5.50 -4.97; O 96: -2.67 -0.63 -6.39", "about_this_form": ["The perfect film here is a lower form of the cell, to which the search for this defect led, though the drawn atoms are the first form's."], "atoms": [{"line": "O 1s of atom 159", "is": "a hydroxyl's O", "neighbours_(and_how_many_O_each_metal_has)": "Ga at 1.99 Å (5 O), Ga at 1.99 Å (4 O), Ga at 2.03 Å (5 O); H at 0.998 Å", "from_the_defect_Å": 1.0, "in_the_perfect_film": "Ga at 1.81 Å (4 O), Ga at 1.91 Å (5 O), Ga at 1.91 Å (6 O)", "moved_from_there_Å": 0.11, "initial-state_shift_in_r²SCAN_eV": 1.61, "of_which_the_change_from_the_perfect_film_eV": 1.58, "shift_with_the_hole_eV": {"r²SCAN": 2.06, "LAK": 2.16, "HSE06": 2.07}}, {"line": "Ga 2p of atom 66", "is": "the nearest metal to an H on metal", "neighbours": "O at 1.87, 1.91, 1.91 and 1.95 Å; H at 1.74 Å; nearest metal Ga at 2.76 Å", "from_the_defect_Å": 1.74, "in_the_perfect_film": "O at 1.83, 1.84, 1.85 and 1.86 Å; nearest metal In at 3.10 Å", "moved_from_there_Å": 0.28, "initial-state_shift_in_r²SCAN_eV": 0.19, "of_which_the_change_from_the_perfect_film_eV": -0.49, "shift_with_the_hole_eV": {"r²SCAN": 0.07, "LAK": 0.08, "HSE06": 0.06}}], "other_atoms_within_4_Å": {"columns": "the atom (and its neighbours), its distance from the defect in Å, its initial-state shift in r²SCAN, and the change in that from the perfect film, in eV", "rows": ["O 158 (Ga3) 1.35 0.35 0.82", "O 82 (Ga2, was Ga3) 1.68 0.26 0.26", "Ga 23 (4 O and 1 H, was 4 O) 1.77 0.64 0.14", "Ga 60 (4 O) 1.90 0.43 0.48", "O 108 (Ga3) 1.98 0.78 0.46", "Ga 30 (4 O, was 5 O) 2.18 0.28 0.33", "Ga 40 (4 O) 2.23 0.38 0.00", "Ga 19 (4 O, was 5 O) 2.31 0.39 0.46", "Ga 46 (5 O, was 6 O) 2.36 0.30 0.32", "O 139 (InGa2) 2.41 -0.07 -0.75", "O 164 (Ga3) 2.42 0.52 -0.24", "O 117 (Ga3) 2.42 0.08 -0.60", "O 157 (InGa, was InGa2) 2.45 -0.30 0.17", "O 76 (Ga3) 2.45 -0.28 0.25", "Ga 59 (5 O) 2.49 0.14 0.51", "O 106 (Ga4) 2.51 0.27 0.33", "Ga 34 (4 O, was 5 O) 2.59 0.22 0.24", "O 91 (Ga3) 2.60 0.64 -0.09", "Ga 37 (4 O) 2.69 -0.18 -0.36", "O 127 (Ga3) 2.76 0.16 0.21", "O 131 (Ga3) 2.78 0.60 -0.16", "O 172 (Ga3) 2.80 -0.17 0.33", "O 92 (Ga3) 2.84 0.64 0.29", "Ga 15 (4 O) 2.84 -0.11 -0.18", "Ga 47 (4 O, was 5 O) 2.95 0.50 0.20", "O 81 (Ga3) 2.95 0.16 -0.20", "Ga 27 (5 O) 2.99 -0.52 0.20", "O 86 (InGa2) 3.07 0.28 0.64", "O 140 (InGa2) 3.08 0.21 -0.13", "O 151 (Ga3) 3.08 0.81 0.34", "Ga 48 (4 O) 3.12 -0.16 -0.05", "O 133 (Ga3) 3.13 -0.35 0.21", "Ga 29 (4 O) 3.16 0.40 -0.16", "Ga 42 (4 O) 3.16 0.23 0.15", "O 155 (Ga3) 3.21 0.01 0.03", "O 154 (Ga3) 3.26 -0.24 -0.22", "O 137 (InGa2) 3.28 -0.56 -0.09", "O 147 (InGa2) 3.36 -0.09 -0.28", "O 144 (Ga3, was InGa3) 3.42 0.49 0.05", "O 74 (InGa2) 3.43 0.26 -0.53", "Ga 62 (5 O) 3.50 -0.23 0.36", "O 101 (Ga3) 3.53 0.27 0.13", "O 161 (Ga3) 3.67 0.94 0.09", "O 123 (Ga3) 3.68 0.46 0.36", "O 130 (Ga2) 3.97 -1.04 -0.05", "O 99 (Ga3) 3.97 -1.03 0.22", "O 96 (In2Ga2) 4.00 0.20 -0.01"]}, "initial-state_shifts_in_r²SCAN_of_the_cell's_106_O_other_than_a_hydroxyl's": {"mean_change_from_the_perfect_film_of_the_31_within_4_Å_eV": 0.06, "greatest_eV": {"here": 0.97, "at_the_same_sites_in_the_perfect_film": 0.94}, "number_over_+0.8_eV": {"here": 3, "at_the_same_sites_in_the_perfect_film": 3}}, "rough_addition_to_the_shifts_beside_the_defect_if_it_were_alone,_with_no_background_or_free_carriers,_as_a_point_charge_in_the_film's_calculated_static_permittivity_eV": 0.46, "mean_seconds_for_one_hole_on_16_vCPUs,_with_the_last_two_starting_from_r²SCAN's_orbitals": {"the start in PBEsol": 240, "r²SCAN": 341, "LAK": 312, "HSE06": 2146}, "run_times": ["r²SCAN ground state, with core levels and field gradients, in VASP, 2 runs (180 to 181 atoms): 967 to 1,061 s each on 16 vCPUs (AMD EPYC).", "single points with a core hole in r²SCAN, then LAK, then HSE06, in VASP, 2 runs (181 atoms): 2,140 to 3,939 s each on 16 vCPUs (AMD EPYC).", "LAK ground state, with core levels and field gradients, in VASP (181 atoms): 1,951 s on 16 vCPUs (AMD EPYC).", "HSE06 ground state, with core levels and field gradients, in VASP (181 atoms): 2,866 s on 16 vCPUs (AMD EPYC)."]}